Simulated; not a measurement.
{"case": "In in place of Si at the interface of TiSi(001) on Si(111)", "method": "The results below are calculated by density functional theory, and not measured. Each follows the name of its functional. The learned potential PET-MAD relaxed 179 starting structures. From its lowest, undistorted sites and displacements of the best, r²SCAN in our DFT code (PAW, 500 eV, Gaussian smearing of 0.1 eV) relaxed 21 to 0.02 eV/Å on a shifted 3×3 k-mesh, and gave the listed sites' values on 6×6. The slab has a dipole correction. Its two ends are held, at the distance that PET-MAD's relaxation or else the clean cell gave, unless r²SCAN's stress across it was over 0.3 GPa and so reset that. HSE06, also in our DFT code, ran on the whole cell at r²SCAN's structures. Its value is its difference from r²SCAN on 4×4, added to r²SCAN's. Taking that on 3×3 instead moves the energies and shifts that are given by up to 0.06 eV. For 2 of HSE06's sites our DFT code warned that a state with a gap or unpaired electrons might lie lower, which wasn't pursued. Band edges are the bulk crystal's in the same functional, placed in the cell by the potential at its atoms. For the lower density, only each region's lowest site, and any undistorted rival of a distorted one, were relaxed again by r²SCAN in a wider cell, with spin where they had it and values on 3×3. The meshes leave a change of under about 0.03 eV between the densities unresolved. A site has spin only where a moment is given. Nothing has spin–orbit coupling.", "check_against_measurements": "This method failed its check against measurements: r²SCAN missed 14 segregation and partition energies at silicides and germanides by 0.46 eV (root mean square), against 0.28 eV for guessing zero, though nearly all of those rest on one study each and about half weren't at equilibrium. Its shifts at the lowest site missed 22 measured changes in the effective barrier, mostly at unknown densities of dopant, by 0.26 eV, against 0.29 eV for guessing no change, and had the right sign for only 11 of the 15 that were 0.1 eV or more. No measurement tested the segregation energy from the semiconductor's interior, which site is lowest, the barriers themselves, or any value in HSE06 or at the lower density.", "numerical_checks": "In 24 cases at contacts, r²SCAN single points in VASP came within 0.08 eV of our DFT code's for one segregation energy each and any shift, and a finer k-mesh moved those by up to 0.04 eV. A longer search found no lower site for that energy but for a form of Se in Si that only a dense sheet can take. A slab thinner by a fifth moved four dopants' energies at one contact by up to 0.07 eV from the semiconductor's interior and 0.13 eV from the metal's.", "limits": "This is one ordered interface at 0 K, with one dopant atom in each cell. It has no steps, dislocations, vacancies, clusters or second phases, which can dominate a real sample, and nothing tests whether so much of the dopant would dissolve.", "interface": "Calculated figures here are r²SCAN's, unless another method is named. TiSi (FeB type, space group Pnma, with a = 6.51, b = 3.63 and c = 4.99 Å before straining) is laid with its (001) face on Si(111), and its [0 1 0] direction along the semiconductor's [1 0 −1]. The semiconductor has r²SCAN's own lattice, and the contact is strained to fit it, by +6.0% along that direction and +2.5% across it. That leaves it under a mean tension of 7.7 GPa, which a relaxed film lacks. That stress lowers a dopant's energy inside the contact by about 0.24 eV for each 5 Å³ that it adds, and does the opposite for one that shrinks the crystal. This orientation was picked because it fits a small cell, and needn't be the one in which a real film grows. The Si ends in a plane of 4 Si. The next plane has 2 Ti and 2 Si, and the one over it 2 Ti and 2 Si. The bonds from the semiconductor to the contact, up to 1.2 times the sum of the covalent radii, are 10 Si–Ti of 2.65 to 2.97 Å and 2 Si–Si of 2.34 Å. The slab has 29 Å of the semiconductor under 16 Å of the contact. The contact's far face is held on the strained crystal's sites, and is bare. Hydrogen closes every bond of the semiconductor's far face. The learned potential PET-MAD searched over where each crystal ends and how the two lie, with single atoms of Ti and Si added or removed, and r²SCAN relaxed 4 of its lowest structures. The lowest of those was taken. Short anneals with that potential then found no lower arrangement of the same atoms. The search may have missed a lower structure, and kept only abrupt ones, so any mixing or further reaction of the two crystals is left out. The structure wasn't compared with a measured one.", "definitions": "The segregation energy is that of the cell with In on the lowest site found at the interface, less that with it on the lowest found in one side's interior, both in place of Si. It is negative where the dopant prefers the interface, which reaches from about 4.4 Å under the boundary to 3.8 Å over it. The boundary is the height at which Si, below, meets TiSi. The energies in sites count from that lowest site at the interface. Every cell is neutral and has one dopant, so in an interior too the dopants form a sheet. Its carriers can pass to the other side, 1 to 2 nm away, so that reference isn't a bulk crystal's at a set Fermi level. The shift is the doped cell's barrier for electrons less the clean cell's, from the electrostatic potential at the deep atoms of each side, so that it includes any band bending in the first 1 to 2 nm. The barrier for holes changes by as much the other way. A barrier lies between the Fermi level and a band edge of bulk Si, and is negative where the Fermi level is in that band. In was also tried in place of Ti or as an interstitial, with DFT only where the potential put that near the lowest. Sites that replace different atoms are compared at the chemical potentials that the crystals Si and TiSi set.", "warnings": ["In r²SCAN the fit leaves TiSi under a mean tension of 7.7 GPa, which can move a misfitting dopant's energy there by tenths of an eV from a relaxed film's.", "Some of these results are doubtful; see the notes after them."], "dopant_density_in_1e14_per_cm2": 1.95, "segregation_energy_eV": {"from the interior of Si": {"r2SCAN": -0.88, "HSE06": -1.03}, "from the interior of TiSi": {"r2SCAN": -0.96, "HSE06": -1.0}}, "electron_barrier_shift_eV": {"r2SCAN": 0.29, "HSE06": 0.37}, "lowest_site_at_the_interface": {"relaxed_in": "r2SCAN", "place": "the second atomic layer of Si", "sort": "in place of Si", "height_over_the_boundary_A": -2.0, "neighbours": "4 Si at 2.50 to 2.60 Å and 1 Ti at 2.81 Å", "replaces_atom": 71}, "partition_energy_eV": {"inside TiSi less inside Si": {"r2SCAN": 0.08, "HSE06": -0.04}}, "barriers_eV": {"r2SCAN": {"clean": {"for electrons": 0.24, "for holes": 0.53}, "doped": {"for electrons": 0.53, "for holes": 0.24}}, "HSE06": {"clean": {"for electrons": 0.35, "for holes": 0.8}, "doped": {"for electrons": 0.72, "for holes": 0.43}}}, "at_a_lower_density_in_r2SCAN": {"dopant_density_in_1e14_per_cm2": 0.49, "segregation_energy_eV": {"from the interior of Si": -0.91, "from the interior of TiSi": -1.07}, "electron_barrier_shift_eV": 0.09, "neighbours_at_the_interface": "4 Si at 2.49 to 2.61 Å and 1 Ti at 2.79 Å"}, "sites": [{"relaxed_in": "r2SCAN", "place": "the interior of Si", "sort": "in place of Si", "height_over_the_boundary_A": -14.4, "neighbours": "4 Si at 2.51 to 2.53 Å", "replaces_atom": 36, "counts_as_the_interface": false, "energy_eV": {"r2SCAN": 0.88, "HSE06": 1.03}, "raises_the_upper_ends_levels_against_the_lowers_by_eV": {"r2SCAN": -0.53}}, {"relaxed_in": "r2SCAN", "place": "the sixth atomic layer of Si", "sort": "in place of Si", "height_over_the_boundary_A": -8.1, "neighbours": "4 Si at 2.50 to 2.53 Å", "replaces_atom": 40, "counts_as_the_interface": false, "energy_eV": {"r2SCAN": 0.83}, "raises_the_upper_ends_levels_against_the_lowers_by_eV": {"r2SCAN": -0.49}}, {"relaxed_in": "r2SCAN", "place": "the third atomic layer of Si", "sort": "in place of Si", "height_over_the_boundary_A": -4.2, "neighbours": "4 Si at 2.48 to 2.55 Å", "replaces_atom": 70, "counts_as_the_interface": true, "energy_eV": {"r2SCAN": 0.53, "HSE06": 0.61}, "electron_barrier_shift_eV": {"r2SCAN": 0.3, "HSE06": 0.48}}, {"relaxed_in": "r2SCAN", "place": "the second atomic layer of Si", "sort": "in place of Si", "height_over_the_boundary_A": -2.0, "neighbours": "4 Si at 2.50 to 2.60 Å and 1 Ti at 2.81 Å", "replaces_atom": 71, "counts_as_the_interface": true, "energy_eV": {"r2SCAN": 0.0, "HSE06": 0.0}, "electron_barrier_shift_eV": {"r2SCAN": 0.29, "HSE06": 0.37}}, {"relaxed_in": "r2SCAN", "place": "the second atomic layer of Si", "sort": "in place of Si", "height_over_the_boundary_A": -1.9, "neighbours": "4 Si at 2.51 to 2.61 Å", "replaces_atom": 75, "counts_as_the_interface": true, "energy_eV": {"r2SCAN": 0.32}, "electron_barrier_shift_eV": {"r2SCAN": 0.19}}, {"relaxed_in": "r2SCAN", "place": "the first atomic layer of Si", "sort": "in place of Si", "height_over_the_boundary_A": -0.6, "neighbours": "3 Si at 2.56 to 2.61 Å and 2 Ti at 2.83 to 3.00 Å", "replaces_atom": 76, "counts_as_the_interface": true, "energy_eV": {"r2SCAN": 0.1, "HSE06": 0.14}, "electron_barrier_shift_eV": {"r2SCAN": 0.09, "HSE06": 0.13}}, {"relaxed_in": "r2SCAN", "place": "the second atomic layer of TiSi", "sort": "in place of Si", "height_over_the_boundary_A": 1.4, "neighbours": "5 Si at 2.75 to 3.10 Å and 6 Ti at 2.78 to 3.12 Å", "replaces_atom": 91, "moved_off_that_site_A": 0.4, "counts_as_the_interface": true, "energy_eV": {"r2SCAN": 0.21}, "electron_barrier_shift_eV": {"r2SCAN": -0.02}}, {"relaxed_in": "r2SCAN", "place": "the interior of TiSi", "sort": "in place of Si", "height_over_the_boundary_A": 9.1, "neighbours": "2 Si at 2.62 Å and 7 Ti at 2.66 to 2.94 Å", "replaces_atom": 110, "counts_as_the_interface": false, "energy_eV": {"r2SCAN": 0.96, "HSE06": 1.0}}], "change_in_an_electrons_potential_energy": {"about": "In r²SCAN, with the dopant on that lowest site: the median over the other atoms in slices of 4 Å, against the deep atoms of Si.", "height_over_the_boundary_A": [-30, -27, -22, -18, -14, -10, -5, -1, 2, 6, 10, 14, 17], "eV": [0.0, 0.0, 0.0, 0.0, 0.0, -0.01, -0.02, -0.09, -0.25, -0.28, -0.29, -0.3, -0.3]}, "structures": {"about": "Cartesian positions in Å, both relaxed in r²SCAN. The doped one has the lowest site at the interface, and began from PET-MAD's relaxed structure. Atoms count from 1.", "cell": [[7.6993, 0.0, 0.0], [-3.8496, 6.6678, 0.0], [0.0, 0.0, 61.125]], "boundary_z": 38.04, "held_atoms": [1, 2, 8, 9, 15, 16, 22, 23, 29, 30, 31, 32, 119, 120, 121, 122, 137, 138, 139, 140], "clean": ["Si -1.911 3.332 7.995", "Si 0.014 4.444 8.755", "Si 0.013 4.444 11.110", "Si 1.937 5.555 11.896", "Si 1.936 5.555 14.253", "Si -3.839 6.666 15.039", "Si -3.840 6.666 17.397", "Si -3.835 6.666 7.995", "Si 1.939 1.110 8.755", "Si 1.938 1.110 11.110", "Si 3.862 2.221 11.897", "Si 3.861 2.221 14.253", "Si -1.914 3.333 15.040", "Si -1.915 3.333 17.397", "Si 1.939 3.333 7.995", "Si 3.864 4.444 8.755", "Si 3.862 4.443 11.110", "Si -1.913 5.555 11.896", "Si -1.914 5.555 14.253", "Si 0.011 6.666 15.040", "Si 0.010 6.666 17.397", "Si 0.014 6.666 7.995", "Si 5.788 1.110 8.754", "Si 5.787 1.110 11.109", "Si 0.012 2.221 11.896", "Si 0.011 2.221 14.253", "Si 1.935 3.333 15.039", "Si 1.934 3.333 17.397", "H -1.911 3.333 6.500", "H -3.835 6.666 6.500", "H 1.939 3.333 6.500", "H 0.014 6.666 6.500", "Si 1.934 1.110 18.183", "Si 1.933 1.110 20.540", "Si 3.857 2.221 21.327", "Si 3.856 2.220 23.685", "Si -1.919 3.334 24.468", "Si -1.919 3.334 26.824", "Si 0.005 4.440 27.617", "Si 0.004 4.436 29.976", "Si 1.928 5.563 30.738", "Si 0.009 4.444 18.184", "Si 0.008 4.444 20.542", "Si 1.932 5.556 21.327", "Si 1.931 5.556 23.684", "Si -3.844 6.666 24.474", "Si -3.844 6.665 26.832", "Si 1.929 1.114 27.612", "Si 1.929 1.118 29.968", "Si 3.854 2.213 30.777", "Si 5.783 1.110 18.183", "Si 5.782 1.110 20.540", "Si 0.007 2.221 21.327", "Si 0.006 2.220 23.685", "Si 1.931 3.334 24.468", "Si 1.930 3.334 26.824", "Si 3.854 4.440 27.617", "Si 3.854 4.436 29.976", "Si -1.921 5.563 30.738", "Si 3.859 4.444 18.184", "Si 3.858 4.444 20.541", "Si -1.917 5.556 21.327", "Si -1.918 5.556 23.684", "Si 0.006 6.666 24.474", "Si 0.005 6.665 26.832", "Si 5.779 1.114 27.612", "Si 5.779 1.118 29.968", "Si 0.004 2.213 30.777", "Si 1.928 5.552 33.089", "Si 3.853 6.650 33.889", "Si 3.854 6.508 36.248", "Si 1.929 1.112 36.905", "Si 3.853 2.230 33.144", "Si -1.921 3.356 33.908", "Si -1.919 3.413 36.254", "Si 0.005 4.318 37.330", "Si -1.921 5.552 33.089", "Si 0.003 6.650 33.889", "Si 0.005 6.508 36.248", "Si 5.778 1.112 36.905", "Si 0.004 2.230 33.144", "Si 1.928 3.356 33.908", "Si 1.931 3.412 36.254", "Si 3.854 4.318 37.329", "Ti 3.850 0.191 38.874", "Ti 1.938 0.978 41.368", "Ti 1.942 4.368 42.406", "Ti 3.853 3.527 39.925", "Si 0.012 5.848 41.343", "Si 1.928 2.022 39.066", "Si 1.931 5.351 39.881", "Si 3.861 2.545 42.335", "Ti 3.857 0.167 43.737", "Si 1.935 2.013 43.801", "Ti 0.000 0.191 38.874", "Ti 5.788 0.978 41.368", "Ti -1.908 4.368 42.406", "Ti 0.004 3.527 39.925", "Si 3.862 5.848 41.343", "Si 5.778 2.022 39.066", "Si -1.918 5.351 39.881", "Si 0.011 2.545 42.335", "Ti 0.007 0.167 43.737", "Si 5.784 2.013 43.801", "Ti 1.942 1.039 46.177", "Ti 1.941 4.378 47.307", "Ti 3.857 3.505 44.856", "Si 0.013 5.871 46.235", "Si 1.935 5.334 44.803", "Si 3.862 2.540 47.241", "Ti 3.855 0.166 48.613", "Ti 1.939 1.039 51.080", "Ti 1.932 4.351 52.161", "Ti 3.854 3.508 49.744", "Si 0.008 5.880 51.119", "Si 1.933 2.002 48.684", "Si 1.932 5.345 49.681", "Si 3.856 2.541 52.131", "Ti 3.848 0.161 53.492", "Ti 3.848 3.495 54.625", "Si 1.923 2.001 53.554", "Si 1.923 5.335 54.562", "Ti 5.791 1.040 46.176", "Ti -1.909 4.378 47.307", "Ti 0.008 3.505 44.856", "Si 3.863 5.871 46.235", "Si -1.915 5.334 44.803", "Si 0.012 2.540 47.241", "Ti 0.005 0.166 48.613", "Ti 5.789 1.039 51.080", "Ti -1.917 4.351 52.161", "Ti 0.005 3.508 49.744", "Si 3.858 5.880 51.119", "Si 5.782 2.002 48.684", "Si -1.917 5.345 49.681", "Si 0.007 2.541 52.131", "Ti -0.002 0.161 53.492", "Ti -0.002 3.495 54.625", "Si 5.773 2.001 53.554", "Si -1.926 5.335 54.562"], "doped": ["Si -1.911 3.332 7.853", "Si 0.014 4.444 8.613", "Si 0.014 4.442 10.968", "Si 1.938 5.553 11.755", "Si 1.938 5.552 14.112", "Si -3.837 6.663 14.897", "Si -3.837 6.662 17.254", "Si -3.835 6.666 7.854", "Si 1.939 1.110 8.613", "Si 1.939 1.108 10.968", "Si 3.863 2.219 11.757", "Si 3.863 2.218 14.114", "Si -1.912 3.330 14.900", "Si -1.912 3.329 17.258", "Si 1.939 3.333 7.854", "Si 3.864 4.444 8.614", "Si 3.864 4.442 10.969", "Si -1.911 5.553 11.756", "Si -1.911 5.552 14.113", "Si 0.013 6.663 14.900", "Si 0.013 6.662 17.258", "Si 0.014 6.666 7.853", "Si 5.788 1.110 8.613", "Si 5.788 1.108 10.968", "Si 0.014 2.220 11.755", "Si 0.013 2.219 14.113", "Si 1.937 3.330 14.900", "Si 1.937 3.329 17.258", "H -1.911 3.333 6.359", "H -3.835 6.666 6.359", "H 1.939 3.333 6.359", "H 0.014 6.666 6.358", "Si 1.936 1.105 18.042", "Si 1.935 1.104 20.399", "Si 3.861 2.215 21.179", "Si 3.861 2.213 23.533", "Si -1.919 3.324 24.325", "Si -1.922 3.321 26.680", "Si 0.011 4.429 27.435", "Si 0.010 4.422 29.776", "Si 1.906 5.539 30.585", "Si 0.012 4.440 18.047", "Si 0.012 4.438 20.407", "Si 1.937 5.551 21.192", "Si 1.937 5.550 23.551", "Si -3.839 6.659 24.347", "Si -3.839 6.658 26.711", "Si 1.936 1.108 27.492", "Si 1.935 1.111 29.855", "Si 3.859 2.205 30.676", "Si 5.788 1.105 18.042", "Si 5.788 1.104 20.399", "Si 0.012 2.214 21.191", "Si 0.011 2.212 23.551", "Si 1.941 3.323 24.325", "Si 1.943 3.321 26.680", "Si 3.860 4.429 27.493", "Si 3.860 4.426 29.859", "Si -1.887 5.538 30.585", "Si 3.862 4.441 18.044", "Si 3.861 4.440 20.402", "Si -1.914 5.551 21.192", "Si -1.915 5.550 23.551", "Si 0.011 6.664 24.335", "Si 0.010 6.665 26.694", "Si 5.783 1.108 27.491", "Si 5.783 1.111 29.855", "Si 0.009 2.233 30.641", "Si 1.908 5.530 32.931", "Si 3.861 6.646 33.554", "In 3.857 6.378 36.036", "Si 1.985 1.140 36.919", "Si 3.858 2.221 33.056", "Si -1.925 3.355 33.838", "Si -1.948 3.403 36.216", "Si 0.008 4.310 37.280", "Si -1.887 5.528 32.931", "Si 0.010 6.639 33.810", "Si 0.007 6.520 36.207", "Si 5.734 1.136 36.920", "Si 0.008 2.261 33.010", "Si 1.941 3.356 33.837", "Si 1.961 3.406 36.213", "Si 3.861 4.190 37.444", "Ti 3.856 0.195 38.844", "Ti 1.940 0.993 41.360", "Ti 1.936 4.382 42.399", "Ti 3.857 3.512 39.976", "Si 0.008 5.856 41.324", "Si 1.949 2.029 39.059", "Si 1.943 5.351 39.852", "Si 3.856 2.548 42.353", "Ti 3.854 0.167 43.732", "Si 1.928 2.019 43.801", "Ti 0.007 0.181 38.809", "Ti 5.770 0.995 41.359", "Ti -1.919 4.381 42.399", "Ti 0.006 3.532 39.910", "Si 3.856 5.873 41.323", "Si 5.768 2.029 39.057", "Si -1.922 5.351 39.853", "Si 0.007 2.556 42.325", "Ti 0.005 0.172 43.734", "Si 5.785 2.019 43.801", "Ti 1.935 1.045 46.175", "Ti 1.936 4.385 47.305", "Ti 3.855 3.511 44.858", "Si 0.009 5.877 46.230", "Si 1.933 5.340 44.798", "Si 3.858 2.544 47.239", "Ti 3.853 0.169 48.613", "Ti 1.936 1.043 51.079", "Ti 1.929 4.352 52.160", "Ti 3.852 3.511 49.744", "Si 0.005 5.882 51.118", "Si 1.930 2.006 48.683", "Si 1.930 5.349 49.680", "Si 3.854 2.542 52.131", "Ti 3.848 0.161 53.492", "Ti 3.848 3.495 54.625", "Si 1.923 2.001 53.555", "Si 1.923 5.335 54.562", "Ti 5.788 1.045 46.175", "Ti -1.914 4.386 47.305", "Ti 0.005 3.511 44.853", "Si 3.859 5.877 46.232", "Si -1.918 5.340 44.798", "Si 0.009 2.547 47.237", "Ti 0.004 0.170 48.613", "Ti 5.785 1.043 51.079", "Ti -1.921 4.352 52.160", "Ti 0.002 3.511 49.745", "Si 3.855 5.883 51.118", "Si 5.780 2.006 48.683", "Si -1.920 5.349 49.680", "Si 0.005 2.542 52.131", "Ti -0.002 0.161 53.492", "Ti -0.002 3.495 54.625", "Si 5.773 2.001 53.555", "Si -1.926 5.335 54.562"]}, "notes_on_the_results": {"warnings": ["In r²SCAN a site in the first atomic layer of Si is only 0.10 eV over the interface's lowest and gives a shift of +0.09 eV, so the shift hangs on which is taken."]}, "run_times": ["r²SCAN relaxation in our DFT code, 22 runs (140 atoms): 133 to 386 s each on 16 vCPUs (AMD EPYC).", "search of the dopant's sites with the learned potential PET-MAD (140 atoms): 542 s on 16 vCPUs (AMD EPYC).", "r²SCAN single point in our DFT code, 26 runs (2 to 140 atoms): 3 to 531 s each on 16 vCPUs (AMD EPYC).", "HSE06 single point in our DFT code, 12 runs (140 atoms): 194 to 349 s each on 32 vCPUs (AMD EPYC).", "r²SCAN relaxation in our DFT code, 4 runs (560 atoms): 638 to 1,352 s each on 60 vCPUs (AMD EPYC, Intel Xeon).", "r²SCAN single point in our DFT code, 4 runs (560 atoms): 340 to 867 s each on 60 vCPUs (AMD EPYC).", "r²SCAN band edges of a bulk crystal in our DFT code, 2 runs (2 atoms): 5 s each on 16 vCPUs (AMD EPYC).", "HSE06 band edges of a bulk crystal in our DFT code (2 atoms): 7 s on 16 vCPUs (AMD EPYC)."]}